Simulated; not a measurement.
{"formula": "VTe2", "space_group": "C2/m", "property": "lattice thermal conductivity", "of": {"temperature_K": 300}, "method": {"name": "the phonons' Boltzmann equation with three-phonon, four-phonon and isotope scattering but none by electrons or spins, and wave-like tunnelling between branches, on forces from r²SCAN+rVV10", "program": "The DFT code, phono3py 4.13 and FourPhonon 1.3, with our own scripts for the force constants", "known_error": "In our tests near 300 K, some in PBEsol, crystals that were too anharmonic for this method or had imaginary modes came out at 0.3 to 4 times the measured value."}, "notes": ["The forces are those of the ferromagnetic state that was calculated, at 0 K. Heat that the spins carry is left out, and so is their scattering of phonons. That scattering would lower the lattice's part, above all where the spins are disordered. In r²SCAN+rVV10 the crystal has no gap, or one of under 0.1 eV. Heat that electrons carry, which is most of a good metal's, is left out, and so is their scattering of phonons. In our test, InAs, InSb and black phosphorus, whose calculated gaps are under 0.1 eV, came within 13% of their measured conductivities. Cu, TiC and θ-TaN came within 15% of the lattice's part in published calculations that have that scattering, but W was 4 times as high. Al was about 2 to 3.5 times as high as published even without it. TiN, HfN, TaC and NbC, which were checked for their high values, were 4 to 9 times as high as published lattice parts.", "The supercells' electrons are smeared by 0.2 eV, which weakens any anomaly that comes from the Fermi surface.", "Wavevectors q are in the reciprocal axes of the conventional cell.", "The values leave out spin–orbit coupling.", "The remaining notes are on the crystal's structure and ground state.", "r²SCAN+rVV10 can give a metal moments that are too large, or that the real one lacks, and can choose the wrong order.", "r²SCAN's large moments on V made several metals' volumes over 5% too large in our tests."], "caution": "Some of these results are doubtful; see the notes after them.", "values": {"conductivity_W_per_m_K": null}, "structure": {"cell": {"a": 6.256, "b": 3.823, "c": 6.493, "beta": 90.73}, "sites": [["V", "2a", 0, 0, 0], ["Te", "4i", 0.3335, 0, 0.7443]], "relaxed_in": "r²SCAN+rVV10", "starting_structure": "a calculated one from the Materials Project"}, "ground_state": {"method": "r²SCAN+rVV10", "program": "dft", "energy_above_hull_meV_per_atom": 99, "magnetic_order": "ferromagnetic", "kind_of_order_is_decided_in_this_method": false}, "notes_on_the_results": {"notes": ["The conductivity isn't settled, since at 300 K the calculated widths of its phonons are on average 15.6% of their frequencies, counting none as over 100%, and we trust this perturbation theory only up to 8%. The fitted force constants give no imaginary phonon.", "The solution itself came to 0.88 W/(m K), as a mean over directions. That and the figures below may be far off, and count as no values. In our tests, crystals that were too anharmonic mostly came out at 0.4 to 0.9 times their measured conductivities, but CuI at 4 times. The force constants were fitted to the forces in 162 randomly displaced supercells, without the long-range forces of Born charges, which need a gap.", "By direction, the solution came to 1.06 W/(m K) along a, 1.03 along b and 0.55 along c. Across weak bonds the value is the least sure: in three layered crystals, other random supercells moved it by 11 to 24%, and the ratio of the best direction to the worst by up to 37%.", "The heat capacity is 1.54 MJ/(m³ K). In displacements as large as classical thermal motion's, the cubic forces are 19% of the harmonic ones. The strongest bonds set that figure, which says little of a loosely held atom. Over all the modes, most of which carry little heat, the phonons' widths are on average 15.6% of their frequencies. Four-phonon collisions make 10% of the scattering of those that carry the heat.", "Half of the heat is carried by phonons below 43 cm⁻¹, and nine tenths below 130, in a spectrum that reaches 267 and whose widest gap runs from 146 to 169. Half is carried by free paths of over 5.3 nm, in modes that hold 1.8% of the heat capacity. Half is carried by phonons that are faster than 2.0 km/s, and half by those that live longer than 2.6 ps. These medians follow whichever modes still carry the heat, so more scattering can raise them.", "By frequency, in steps of 20 cm⁻¹ from zero, the shares of the heat are 23, 23, 24, 8, 3, 4, 6, 0, 1 and 2%, with 4% above 200. By branch, counted from the lowest at each wavevector, the first 6 carry 16, 23, 43, 2, 4 and 4%, and the other 3 together 7%.", "These are the 8 modes with the largest shares of the heat on this mesh of 6,006 wavevectors, each with its number of equivalent wavevectors, its frequency, speed and lifetime, and their joint share: branch 3 at q = (0, 1/21, 0), ×2, 15 cm⁻¹, 3.5 km/s, 79 ps, 4.1%; branch 3 at q = (0, 0, 1/11), ×2, 11 cm⁻¹, 2.4 km/s, 150 ps, 4.1%; branch 3 at q = (0, 1/21, 1/11), ×4, 19 cm⁻¹, 3.1 km/s, 35 ps, 2.8%; branch 2 at q = (0, 0, 1/11), ×2, 8 cm⁻¹, 1.8 km/s, 100 ps, 1.6%; branch 3 at q = (1/13, 0, 1/11), ×2, 17 cm⁻¹, 2.8 km/s, 52 ps, 1.6%; branch 3 at q = (1/13, 0, 0), ×2, 15 cm⁻¹, 3.6 km/s, 23 ps, 1.2%; branch 1 at q = (1/13, 0, 0), ×2, 7 cm⁻¹, 1.9 km/s, 71 ps, 1.1%; branch 3 at q = (0, 2/21, 1/11), ×4, 31 cm⁻¹, 3.1 km/s, 16 ps, 0.9%. The modes nearest Γ also stand for the longer waves that the mesh misses, so their shares, and those of the lowest frequencies, depend on the mesh.", "It would be 11% higher without four-phonon scattering, the same with one isotope of each element, and 1% lower by relaxation times, which treat every collision as resisting the flow. Tunnelling between modes gives 15% of it, or 0.13 W/(m K), which is left out of the shares of the heat above. Tunnelling isn't calculated again for any figure in grains, with one isotope or without four-phonon scattering. Our own correction for the longest sound waves, which phono3py's mesh samples poorly, gives 8% of the conductivity. In grains of 100 nm, whose walls scatter every phonon, it is 0.73 W/(m K), or 83% as much.", "At 300 K its phonons are strongly damped. Heat then also shifts their frequencies, which is left out, and can change the value by a third or more.", "A separate calculation of its harmonic spectrum, by frozen waves, found no imaginary mode at its own wavevectors.", "The remaining notes are on the crystal's structure and ground state.", "The crystal's relaxation began in space group P-3m1 with 3 atoms in the primitive cell, and didn't keep that symmetry.", "The crystal lies 99 meV per atom above another structure of this formula, one built by analogy with a form of MnTe₂, in space group Pa-3.", "The magnetic order is undecided, since the lowest states are too close to rank with confidence."]}, "run_times": {"this_property": ["Drawing of randomly displaced supercells: 1 s on 4 vCPUs (AMD EPYC).", "r²SCAN+rVV10 single point, 166 runs (spin-polarised): from 51 s (18 atoms, 32 k-points) to 5.3 min (30 atoms, 3×3×3 k-mesh) on 16 vCPUs (AMD EPYC), summing to 6.2 h.", "phono3py and FourPhonon, phonon Boltzmann transport with three-phonon scattering and randomly sampled four-phonon processes, after a fit of force constants to given forces (3 atoms, 6,006 three-phonon q-points): 7.5 min on 16 vCPUs (Intel Xeon).", "Together these used 102 vCPU-hours."]}}